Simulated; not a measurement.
{"formula": "Ti2Ni2GaBi", "space_group": "I-42d", "property": "large polarons", "method": {"name": "r²SCAN, by Fröhlich's model and Feynman's solution of it, from the band masses, the Born charges and the vibrations at Γ", "program": "dft", "known_error": "In our tests on six simple semiconductors and halides, the electrons' coupling lay within 20% of the value that follows from measurements in five (listed by Devreese, arXiv:cond-mat/0004497) and was half of it in CuCl (whose measured phonon we took from memory), and holes, edges of d or f bands and compounds of Pb, Bi or Po weren't tested."}, "notes": ["Spin–orbit coupling is left out. Where an edge is made of the levels of Bi, other than s levels, it can change that carrier's mass severalfold, and the other values change with the mass.", "Masses are in electron masses, at the polar phonons' energy from each band edge, and α is the Fröhlich coupling. The model leaves out short-range forces, which can trap a carrier whatever its α.", "Here k is in the reciprocal vectors of the cell that is given.", "The remaining notes are on the crystal's structure and ground state.", "Without spin–orbit coupling, the gap in r²SCAN of a compound of Pb, Bi or Po can be far wider than the real one, as it is in PbTe and Bi₂Te₃."], "caution": "Some of these results are doubtful; see the notes after them.", "values": {"electron_frohlich_coupling": 0.2, "electron_polaron_binding_meV": 6.9, "electron_polaron_mass_m_e": 0.89, "hole_frohlich_coupling": 0.268, "hole_polaron_binding_meV": 9.3, "hole_polaron_mass_m_e": 1.4, "mean_longitudinal_polar_phonon_meV": 35}, "structure": {"cell": {"a": 5.861, "c": 11.673}, "sites": [["Ti", "8c", 0, 0, 0.24], ["Ni", "8d", 0.2344, 0.25, 0.125], ["Ga", "4a", 0, 0, 0], ["Bi", "4b", 0, 0, 0.5]], "relaxed_in": "r²SCAN", "starting_structure": "a calculated one from the Open Quantum Materials Database"}, "ground_state": {"method": "r²SCAN", "program": "dft", "energy_above_hull_meV_per_atom": 0, "magnetic_order": "none"}, "notes_on_the_results": {"notes": ["ε∞ is 22.59 and ε₀ is 29.6, and 1/ε∞ − 1/ε₀, as a mean over directions, is 0.0105. The longitudinal polar modes that screen most lie between 30 and 38 meV.", "Electrons, at Γ: the conductivity mass is 0.86, and α uses ⟨√m⟩² = 0.91. Summed over the polar modes, α is 0.20, and with a mean phonon of 35 meV the length √(ħ/2mω) is 11.0 Å. The polaron is bound by 6.9 meV, and its mass is 0.89. By direction and band, the masses run from about 0.64 to 2.3 or more, so one mass stands for them only roughly. Another valley at a point near the zone-boundary point k = (0, 0, 1), 0.05 eV further from the gap, is left out.", "Holes, at Γ: the conductivity mass is 1.3, and α uses ⟨√m⟩² = 1.7, over 3 bands. Summed over the polar modes, α is 0.27, and with a mean phonon of 35 meV the length √(ħ/2mω) is 8.2 Å. The polaron is bound by 9.3 meV, and its mass is 1.4. By direction and band, the masses run from about 0.36 to 7.7 or more, so one mass stands for them only roughly.", "Each band within 0.12 eV of an edge is calculated out to 0.4 Å⁻¹ from it, and interpolated smoothly between the calculated directions. The conductivity mass is from the carriers' mean squared speed in those bands, by Boltzmann's weights. Their kT is set to two fifths of the phonons' energy, so that a parabolic band's current would be carried at that energy.", "For the coupling and the range of masses, a band is taken as a parabola in each direction, which understates α and the polaron's mass where it flattens further out. Where it doesn't reach the phonons' energy, the parabola is fitted where it comes nearest to that, and is rough. In the coupling, a split-off band counts by its Boltzmann factor at 300 K, or is left out if it's over 0.04 eV away and flat in some direction. A polaron's mass is the conductivity mass times the factor that Feynman's whole solution gives for the ellipsoid that best fits its band.", "With so narrow a calculated gap, ε∞ and a light band's mass can be far off, and the polarons' values with them."]}, "run_times": {"this_property": ["r²SCAN DFPT Γ-point phonons, permittivity and Born charges with their ground state (12 atoms, 200 k-points, further k-points of its own for the field's response): 2.2 min on 16 vCPUs (Intel Xeon).", "r²SCAN single point with band energies, 4 runs (12 atoms, 147 k-points): from 21 s (bands at 10 k-points) to 50 s (bands at 49 k-points) on 4 vCPUs (Intel Xeon), summing to 2.0 min.", "r²SCAN single point with band energies (12 atoms, 147 k-points, bands at 169 k-points): 69 s on 4 vCPUs (Intel Xeon).", "Together these used 48 vCPU-minutes."]}}